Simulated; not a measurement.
{"formula": "La2TiPt3Ga4", "space_group": "P-4m2", "property": "relaxed structure and formation energy", "method": {"name": "r²SCAN", "program": "dft", "known_error": "On alloys and other crystals with few anions or none in our tests, it missed measured formation enthalpies by 0.05 eV per atom and volumes by 1.5% on average. Its competing phases and elements may have used any of our builds. Put on one zero, their energies agreed within 0.13 meV per atom in nine of ten, but about one magnetic run in fifty ended in another state."}, "notes": ["A learned potential took the relaxation's first steps, and DFT finished it. No distortion of lower symmetry was looked for, except any that an order of spins or orbitals brings, so the crystal may be unstable against one.", "The values with spin–orbit coupling rest on a further run, with no atom moved. All the others leave it out.", "The hull is built from a list of measured and predicted phases of these elements, in the same method. Most of those were relaxed by a learned potential and then loosely by DFT, which in a few left the potential's cell as it was.", "In our tests the cohesive energies of 22 transition metals missed by 0.4 eV per atom on average, and a compound carries its elements' errors in proportion.", "The states at the Fermi level are averaged over about 0.1 eV.", "A label such as Pt1 counts that element's sites, in the structure's order.", "Our list of phases has no other structure of this formula, so none was compared."], "values": {"formation_energy_eV_per_atom": -0.955, "energy_above_hull_meV_per_atom": 60, "cohesive_energy_eV_per_atom": 5.05, "band_gap_eV": 0.0, "states_at_fermi_level_per_eV_per_atom": 0.62, "unenhanced_sommerfeld_coefficient_mJ_per_K2_per_mol_of_atoms": 1.46, "density_g_per_cm3": 9.99, "volume_Å3_per_atom": 19.78, "magnetic_order": "none", "formation_energy_with_spin_orbit_eV_per_atom": -0.946, "band_gap_with_spin_orbit_eV": 0.0, "states_at_fermi_level_with_spin_orbit_per_eV_per_atom": 0.6, "dimensions_of_bonding": 3, "is_polar": false, "nearest_neighbours_Å": {"Pt–Ga": 2.53, "Ti–Ga": 2.63, "La–Ga": 3.25}, "neighbours": {"La": "8 Ga (4 at 3.25 and 4 at 3.44 Å), 6 Pt (4 at 3.26 and 2 at 3.51 Å) and 2 Ti at 3.51 Å", "Ti": "4 Ga at 2.63 Å, 4 Pt at 3.00 Å and 4 La at 3.51 Å [distorted cuboctahedron]", "Pt1": "4 Ga at 2.63 Å, 4 Ti at 3.00 Å and 4 La at 3.51 Å [distorted cuboctahedron]", "Pt2": "5 Ga (1 at 2.53 and 4 at 2.55 Å) and 4 La at 3.26 Å", "Ga1 and Ga2": "4 Pt at 2.55 Å, 4 Ga at 3.00 Å and 4 La at 3.44 Å [distorted cuboctahedron]", "Ga3": "3 Pt (1 at 2.53 and 2 at 2.63 Å), 2 Ti at 2.63 Å and 4 La at 3.25 Å"}, "lowest_mixture_of_other_formulas": [{"formula": "LaPtGa2", "space_group": "Cmcm", "share_of_atoms": 0.4, "formation_energy_eV_per_atom": -1.013, "structure_is_by_analogy": true}, {"formula": "LaPtGa", "space_group": "Pnma", "share_of_atoms": 0.3, "formation_energy_eV_per_atom": -1.123, "structure_is_from": "the Materials Project"}, {"formula": "TiPtGa", "space_group": "P-62c", "share_of_atoms": 0.3, "formation_energy_eV_per_atom": -0.909, "structure_is_by_analogy": true}], "energy_above_that_mixture_meV_per_atom": 60}, "structure": {"cell": {"a": 4.24, "c": 11.002}, "sites": [["La", "2g", 0, 0.5, 0.2538], ["Ti", "1a", 0, 0, 0], ["Pt", "1b", 0.5, 0.5, 0], ["Pt", "2g", 0, 0.5, 0.6288], ["Ga", "1c", 0.5, 0.5, 0.5], ["Ga", "1d", 0, 0, 0.5], ["Ga", "2g", 0, 0.5, 0.8591]], "relaxed_in": "r²SCAN", "before_relaxation": {"source": "a calculated one from the Alexandria database", "space_group": "P-4m2", "cell": {"a": 4.245, "c": 11.153}, "sites": [["La", "2g", 0, 0.5, 0.2534], ["Ti", "1a", 0, 0, 0], ["Pt", "1b", 0.5, 0.5, 0], ["Pt", "2g", 0, 0.5, 0.6312], ["Ga", "1c", 0.5, 0.5, 0.5], ["Ga", "1d", 0, 0, 0.5], ["Ga", "2g", 0, 0.5, 0.8594]]}}, "notes_on_the_results": {"notes": ["The formation energy is relative to double hcp La, ω-Ti (lower in r²SCAN than its usual form), fcc Pt and α-Ga.", "No lower state came from starting with parallel or opposed spins."]}, "run_times": {"relaxation_and_ground_state": ["The learned potential PET-MAD, first guess at the structure, which DFT may not use (10 atoms): 16 s on 4 vCPUs (AMD EPYC).", "r²SCAN single point, 8 runs (10 atoms): from 11 s (256 k-points, light settings) to 27 s (432 k-points) on 4 vCPUs (AMD EPYC), summing to 2.6 min.", "r²SCAN single point, 3 runs (20 atoms, spin-polarised, light settings): from 22 s (98 k-points) to 50 s (128 k-points) on 16 vCPUs (AMD EPYC), summing to 1.7 min.", "r²SCAN relaxation (10 atoms, 196 k-points, 6 steps): 18 s on 16 vCPUs (AMD EPYC).", "r²SCAN single point with band energies (10 atoms, 256 k-points, bands at 121 k-points): 15 s on 16 vCPUs (AMD EPYC).", "r²SCAN single point with density of states (10 atoms, 147 k-points, 1,176-point k-mesh for the density of states): 14 s on 16 vCPUs (AMD EPYC).", "r²SCAN+SOC single point with density of states (10 atoms, 147 k-points, 1,176-point k-mesh for the density of states): 40 s on 16 vCPUs (AMD EPYC).", "Together these used 61 vCPU-minutes."]}}